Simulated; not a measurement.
{"formula": "BaTa2O6", "space_group": "Pbam", "property": "vacancy", "of": {"defect": "Ta vacancy", "charge": 0}, "method": {"name": "r²SCAN supercell, relaxed in a fixed cell", "program": "dft", "known_error": "In 25 pure metals the vacancy's energy was 0.3 eV from the measured one on average and up to 1.1 eV off, and five vacancies other than O's in compounds with a gap were 0.2 to 1.1 eV too low; no alloy or metallic compound was checked, and of magnetic compounds only two oxides, whose O vacancies were 0.3 and 0.9 eV too high."}, "notes": ["Those differ slightly, which adds to the error of any difference between the runs, and can by itself fail a check.", "It is in a supercell of 108 atoms that repeats every 12.1 Å.", "In the compound the chemical potential of Ta is at most its element's, and wherever it is lower, the vacancy costs less by as much.", "Only the neutral defect was calculated, though in a crystal with a gap a charged one may cost less.", "The values leave out spin–orbit coupling.", "The remaining notes are on the crystal's structure and ground state.", "In a wide-gap oxide of Ti, V, Nb, Ta, Mo or W, the gap in r²SCAN is typically 0 to 15% below the measured edge of absorption, by our tests."], "caution": "Some of these results are doubtful; see the notes after them.", "values": {"formation_energy_with_its_atom_put_in_its_element_eV": 15.24, "the_same_with_no_atom_moved_eV": 19.85, "element_as": "bcc Ta (space group Im-3m)", "change_of_net_moment_muB": 1.0}, "structure": {"cell": {"a": 6.097, "b": 10.448, "c": 3.916}, "sites": [["Ba", "2a", 0, 0, 0], ["Ta", "4h", 0.0514, 0.3502, 0.5], ["O", "4g", 0.0862, 0.3473, 0], ["O", "4h", 0.1185, 0.8027, 0.5], ["O", "4h", 0.1959, 0.5359, 0.5]], "relaxed_in": "r²SCAN", "starting_structure": "a guess, made by putting other elements into another crystal's structure, and relaxing or resizing it with learned potentials"}, "ground_state": {"method": "r²SCAN", "program": "dft", "energy_above_hull_meV_per_atom": 0, "magnetic_order": "none"}, "notes_on_the_results": {"notes": ["Relaxing moves the nearest atoms: 6 O by between 0.52 Å inwards and 0.36 Å outwards. That counts only the distance from the site, and the whole move is up to 1.89 Å. The distances that shorten by 0.4 Å or more, to under 3.6 Å, are 2 O–O from 2.85 to 1.34 Å, 1 Ba–O from 3.67 to 2.87 Å, 1 Ba–O from 3.91 to 3.51 Å, 1 O–Ta from 3.63 to 3.06 Å, 1 O–Ta from 4.36 to 3.16 Å, 1 O–O from 2.80 to 2.21 Å and 4 more, which may include new bonds.", "The crystal's gap in r²SCAN is 3.47 eV, and the vacancy leaves 1.0 empty states in it, about 1.2 eV above the valence band.", "Many real oxides, nitrides and halides trap a hole on one or two anions beside a cation's vacancy, and a functional without exact exchange tends to spread it. So such a vacancy's empty levels may lie much deeper in the gap, and nothing here shows that it is a shallow acceptor.", "A learned potential (PET-OMat) gave DFT its first guess. It also pushed the atoms around this vacancy to look for other minima, and the lowest that it reached in that way led DFT to the form that counts. Such a search can miss a still lower one. Six further starting structures for DFT had a new bond or two between the vacancy's anions. Those gave no clearly lower form. Also relaxed: the same site from a starting structure with bonded anions, 0.12 eV higher (its largest move is O's 1.64 Å and its shortest new contact is O–O at 1.29 Å); the same site from a starting structure with bonded anions, 0.73 eV higher (its largest move is O's 1.46 Å, its shortest new contact is O–O at 1.32 Å and its highest filled level lies about 1.0 eV above the valence band); the same site from a starting structure with bonded anions, 1.13 eV higher (its largest move is O's 1.29 Å and its shortest new contact is O–O at 1.23 Å); the same site from a starting structure with bonded anions, 1.46 eV higher; the same site from the undistorted crystal, 2.01 eV higher; the same site from a starting structure with bonded anions, 2.75 eV higher; the same site from a starting structure with bonded anions, 3.31 eV higher."]}, "run_times": {"this_property": ["The learned potential PET-OMat, relaxations of a supercell with a vacancy (107 atoms, 1 defect position): 2.0 min on 16 vCPUs (Intel Xeon).", "r²SCAN relaxation in a fixed cell, 17 runs (4 k-points): from 58 s (108 atoms, 7 steps) to 4.8 min (107 atoms, spin-polarised, 18 steps) on 16 vCPUs (AMD EPYC), summing to 41 min.", "r²SCAN single point, 19 runs (107 atoms, spin-polarised): from 42 s (4 k-points) to 3.0 min (16 k-points) on 16 vCPUs (AMD EPYC), summing to 21 min.", "r²SCAN single point, 2 runs (18 atoms): 8 s (24 k-points) and 14 s (96 k-points) on 4 vCPUs (AMD EPYC).", "r²SCAN single point (107 atoms, 4 k-points, spin-polarised): 2.8 min on 16 vCPUs (AMD EPYC).", "Together these used 18 vCPU-hours.", "Its runs, timed or not, include those on the perfect crystal, but not any shared ones behind its element's energy."]}}